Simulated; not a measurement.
{"formula": "BaHf2CuP4", "space_group": "Cmcm", "property": "plasma frequency and Fermi velocity", "method": {"name": "r²SCAN", "program": "The DFT code and BoltzTraP2 26.3.1", "known_error": "In our tests on 28 metals, its plasma frequencies missed the measured ones by 13% in the median and were mostly too high, most of all in the magnets Fe and FeSn, at 1.7 and 2.6 times the measured."}, "notes": ["BoltzTraP2 interpolated the bands from 795 irreducible k-points. The sums over the Fermi surface are at 300 K, without spin–orbit coupling. The plasma frequency is Drude's, unscreened. All electrons are taken to have one mean free path λ, which isn't calculated. Correlations that make electrons heavier are left out."], "values": {"plasma_frequency_eV": 2.59, "rms_fermi_velocity_1e5_m_per_s": 4.09, "resistivity_times_mean_free_path_1e-16_ohm_m2": 32.4, "lowest_plasma_frequency_eV": 1.77, "highest_plasma_frequency_eV": 3.24, "resistivity_times_mean_free_path_along_best_axis_1e-16_ohm_m2": 20.8, "resistivity_times_mean_free_path_along_worst_axis_1e-16_ohm_m2": 61.4}, "structure": {"cell": {"a": 3.836, "b": 13.237, "c": 13.137}, "sites": [["Ba", "4c", 0, 0.1115, 0.25], ["Hf", "8f", 0, 0.3702, 0.0596], ["Cu", "4c", 0, 0.8378, 0.25], ["P", "4a", 0, 0, 0], ["P", "4c", 0, 0.4284, 0.25], ["P", "8f", 0, 0.2577, 0.6055]], "relaxed_in": "r²SCAN", "starting_structure": "a calculated one from the Alexandria database"}, "ground_state": {"method": "r²SCAN", "program": "dft", "energy_above_hull_meV_per_atom": 52, "magnetic_order": "none"}, "notes_on_the_results": {"notes": ["The plasma frequency is 3.24 eV along a, 2.54 along c and 1.77 along b, with a root mean square of 2.59. On their own k-mesh, these sums have 0.32 states per eV and atom at the Fermi level.", "The resistivity times λ is 20.8 × 10⁻¹⁶ Ω m² along a, 35.5 along c and 61.4 along b, with a harmonic mean of 32.4."]}, "run_times": {"this_property": ["r²SCAN single point with band energies, 7 runs (16 atoms, 180 k-points): from 11 s (bands at 54 k-points) to 41 s (bands at 795 k-points) on 16 vCPUs, summing to 3.1 min.", "BoltzTraP2, band interpolation and Boltzmann transport, 4 runs (16 atoms): from 3 s (6 bands, 54 irreducible k-points) to 5 s (7 bands, 795 irreducible k-points) on 4 vCPUs (AMD EPYC), summing to 15 s.", "Together these used 51 vCPU-minutes."]}}